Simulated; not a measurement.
{"material": "amorphous SiO₂/largely crystalline HfO₂ with an oxide layer of 75% Nb and 25% Ge", "family": "dipole layers between amorphous silica and largely crystalline hafnia", "design": {"dopant": "Ge", "codopant": "Nb", "share": 75}, "added_cations_1e14_per_cm2": {"Ge": 1.81, "Nb": 5.44}, "method": "Learned potentials made this structure. NEP89 quenched the two films, and PET-MAD relaxed them, and then, with every mass set to 25 u, melted the middle of the stack at 5000 K, held it at 3200 K for 4.5 ps, cooled it to 1400 K in 9 ps and then to 100 K, and relaxed it. r²SCAN at 500 eV (PAW, Γ point, dipole correction) then relaxed it for up to 12 steps, towards 0.12 eV/Å. Atoms tagged 0 stayed where the potentials put them, and those tagged 2 moved as one body. The undoped stacks' and crystalline oxides' values were calculated beforehand in the DFT code, with the same PAW files. A threshold shift is the vacuum step of a blank, which is the same stack with a layer of HfO₂, less this stack's.", "check_against_measurements": "This method missed its check: for six elements, differences between mean shifts were 0.32 V off, where 0.25 was allowed and predicting no change gives 0.44. That supports a large change's direction, and not its size. The other quantities are unchecked. No measured shift was compared for Ge. No measured shift was compared for Nb.", "limits": "There is no silicon channel, gate metal or fixed charge, and the layer was put at the interface by hand. The potentials have no explicit long-range electrostatics. PET-MAD's energies favour large dipoles more than r²SCAN's do, so it probably exaggerates differences between layers. The slab's free faces can set its gap. The melt's height is fixed by an assumed volume for each oxide, which the added thickness mostly repeats.", "note": "This is one small glass. Its step scatters from glass to glass by 0.6 to 1.2 V, depending on the layer, so only the mean of many is a prediction. A state's shares are as the DFT code divides it among the atoms, and another division would give other shares.", "zero_of_the_shifts": "The blank only adds HfO₂ to HfO₂, which should shift nothing, yet its vacuum step lies 0.26 ± 0.05 V from that of the stack with no layer, for an unknown cause. So the zero of these shifts is unsure by about that much, and those from the blank were mostly more negative than the measured ones. This layer's mean shift is negative from the blank and positive from the stack with no layer, so the calculation doesn't show which way it moves a threshold.", "threshold_shift_of_all_cells_V": {"mean": -0.16, "standard_error": 0.061, "cells": 126, "mean_from_the_stack_with_no_layer": 0.1}, "r2SCAN": {"vacuum_step_hafnia_less_silica_eV": -1.896, "slab_gap_eV": 3.778, "highest_filled_state_shares": {"O": 0.95, "Si": 0.0, "Hf": 0.05, "Ge": 0.0, "Nb": 0.0}, "lowest_empty_state_shares": {"O": 0.3, "Si": 0.0, "Hf": 0.02, "Ge": 0.02, "Nb": 0.67}, "threshold_shift_V": 0.256, "largest_force_left_eV_per_angstrom": 0.105, "dopants": {"Ge": {"effective_coordination_number": 4.47, "oxygen_bond_angstrom": 1.782, "share_of_its_oxygens_on_Si": 0.0, "share_of_its_oxygens_on_Hf": 0.78}, "Nb": {"effective_coordination_number": 4.2, "oxygen_bond_angstrom": 1.895, "share_of_its_oxygens_on_Si": 0.18, "share_of_its_oxygens_on_Hf": 0.36}}, "Si_O_Si_bridges": 46, "oxygens_on_one_Si": 4, "O_O_bonds": 0}, "HSE06_on_that_structure": {"vacuum_step_hafnia_less_silica_eV": -2.027, "slab_gap_eV": 4.925}, "structure_from_the_learned_potentials": {"cell_angstrom": [10.5, 10.5, 30.0], "elements": "O O Si O Si O Si O O O O Si O Si O O Si O O O O O O Si O O O O Si O O O Si Si Si O O Si O O Si O Si O O Si Si O O Si O Si Si O Si Si O O O O O O O O O O O Si O O Si Si O O Hf Hf O O O Hf Hf O O O O Hf Hf O Hf O Hf Hf O O O O O O O Hf Hf O O O O O O O O O Hf Hf O O O Hf Hf O O Hf O Hf O O O O Hf O Hf Hf O Hf Hf O O O O O Hf O Hf O O O O O O O Ge O O Nb O O Nb O Nb O O O Nb O Ge O O Nb O O Nb O O", "tags": "000011001110110101010000001100001000010110110011101011110100011001001010111221221112122122212111212211112111122112121222212221112221122212121221111111111111111111111111111", "positions_angstrom": [[2.664, 7.051, 7.639], [5.564, 3.476, 8.11], [6.219, 0.589, 7.14], [2.446, 10.055, 9.05], [3.327, 2.28, 12.978], [4.05, 0.87, 12.35], [6.163, 3.412, 6.609], [1.375, 8.033, 5.606], [5.902, 0.533, 10.543], [5.074, 5.904, 11.92], [9.903, 8.078, 11.71], [8.824, 4.387, 7.427], [5.204, 8.754, 11.743], [5.321, 4.279, 11.871], [7.292, 1.156, 8.252], [0.854, 5.536, 11.401], [5.41, 6.345, 6.116], [4.117, 7.218, 9.919], [6.736, 7.254, 5.807], [0.26, 10.105, 10.307], [0.376, 8.959, 7.857], [8.032, 5.595, 8.107], [9.531, 3.603, 8.668], [0.558, 3.048, 8.69], [3.46, 4.846, 8.688], [6.916, 9.828, 6.405], [3.26, 6.685, 16.286], [8.22, 9.93, 10.292], [0.179, 8.973, 6.259], [4.008, 6.889, 5.422], [3.392, 2.081, 8.71], [5.607, 4.732, 5.792], [0.806, 3.884, 11.566], [7.649, 8.38, 6.597], [3.836, 6.4, 8.566], [9.908, 4.815, 6.287], [5.872, 1.86, 6.143], [9.53, 9.581, 11.211], [5.21, 6.528, 7.714], [1.273, 7.723, 9.99], [8.22, 3.064, 11.965], [7.77, 8.082, 8.208], [5.324, 7.259, 11.016], [9.389, 6.527, 9.857], [9.162, 8.438, 5.96], [3.307, 0.58, 8.088], [7.948, 6.802, 9.175], [9.324, 10.334, 12.627], [9.755, 3.587, 11.974], [0.934, 4.253, 6.181], [2.002, 3.145, 12.417], [4.21, 3.451, 8.974], [7.38, 0.793, 9.895], [4.521, 3.401, 13.012], [1.119, 9.184, 9.274], [5.378, 10.415, 11.972], [0.987, 2.714, 5.56], [4.712, 3.592, 10.517], [1.383, 4.032, 7.711], [1.86, 5.415, 5.548], [4.829, 0.07, 7.836], [1.11, 3.13, 10.161], [8.076, 2.009, 10.727], [2.594, 0.757, 6.633], [7.766, 3.491, 6.628], [6.95, 4.066, 11.905], [0.278, 0.039, 5.752], [2.464, 6.873, 6.018], [6.774, 6.976, 10.291], [0.528, 1.597, 7.941], [0.127, 6.896, 10.82], [1.073, 1.298, 6.411], [0.723, 6.617, 17.189], [0.881, 3.57, 17.78], [8.694, 5.332, 20.455], [2.414, 8.732, 24.157], [0.944, 8.735, 22.764], [7.458, 8.986, 18.663], [8.915, 8.743, 22.557], [2.416, 1.73, 24.157], [8.758, 8.781, 20.49], [7.467, 10.456, 20.789], [7.492, 7.098, 20.737], [1.269, 10.483, 24.578], [2.469, 5.56, 18.705], [2.416, 5.228, 24.155], [10.332, 3.481, 23.042], [4.74, 3.454, 20.849], [7.669, 5.233, 24.141], [3.714, 6.981, 24.527], [5.078, 6.982, 23.052], [3.234, 1.752, 20.506], [3.712, 10.481, 24.532], [8.786, 7.697, 16.25], [10.05, 10.47, 20.894], [0.398, 9.593, 16.726], [8.915, 1.732, 22.559], [4.594, 1.629, 18.99], [0.947, 5.231, 22.759], [5.076, 10.482, 23.054], [3.595, 5.33, 20.418], [3.428, 4.054, 16.4], [4.763, 10.476, 20.968], [2.157, 8.58, 18.442], [3.661, 8.736, 22.571], [7.148, 1.611, 18.883], [10.046, 7.097, 20.927], [5.173, 5.326, 19.101], [8.674, 5.127, 15.96], [6.191, 8.733, 22.758], [5.08, 3.481, 23.051], [0.94, 10.455, 18.757], [9.997, 3.212, 20.816], [6.193, 1.73, 22.765], [2.305, 7.057, 20.715], [10.334, 6.982, 23.04], [3.459, 8.708, 20.416], [8.966, 6.985, 24.51], [6.523, 10.48, 24.576], [7.668, 8.734, 24.143], [8.919, 5.234, 22.556], [6.145, 7.127, 19.216], [1.268, 3.482, 24.578], [8.964, 10.485, 24.52], [3.665, 1.729, 22.571], [2.33, 10.341, 20.353], [8.929, 9.54, 17.199], [10.452, 5.158, 19.466], [7.67, 1.731, 24.147], [10.33, 10.485, 23.044], [3.713, 3.478, 24.527], [5.999, 0.018, 19.382], [8.722, 1.535, 20.291], [6.193, 5.233, 22.757], [6.524, 3.486, 24.572], [1.271, 6.98, 24.573], [4.836, 7.048, 20.902], [8.963, 3.484, 24.513], [0.896, 6.987, 19.253], [3.665, 5.228, 22.571], [5.937, 3.291, 19.05], [0.947, 1.733, 22.762], [6.525, 6.984, 24.571], [6.16, 6.803, 17.03], [1.345, 1.804, 19.603], [9.399, 6.086, 13.405], [9.499, 0.673, 18.505], [2.658, 9.588, 15.398], [7.872, 6.31, 16.887], [6.067, 3.928, 17.156], [8.094, 2.356, 13.463], [1.836, 4.877, 16.871], [6.575, 0.088, 13.121], [1.794, 1.095, 17.207], [1.511, 0.676, 15.461], [2.272, 3.734, 20.599], [4.988, 5.251, 16.296], [10.304, 0.929, 14.785], [2.701, 1.741, 14.396], [7.562, 3.686, 20.217], [10.047, 6.207, 14.978], [0.88, 7.664, 14.85], [0.813, 3.528, 19.586], [0.916, 4.862, 15.199], [10.082, 8.636, 18.928], [1.978, 8.082, 16.302], [7.981, 6.06, 18.618], [7.964, 10.49, 15.725], [8.28, 0.588, 13.968], [4.912, 8.779, 18.966], [5.589, 5.298, 14.707]]}, "structure_after_r2SCAN": {"cell_angstrom": [10.5, 10.5, 30.0], "elements": "O O Si O Si O Si O O O O Si O Si O O Si O O O O O O Si O O O O Si O O O Si Si Si O O Si O O Si O Si O O Si Si O O Si O Si Si O Si Si O O O O O O O O O O O Si O O Si Si O O Hf Hf O O O Hf Hf O O O O Hf Hf O Hf O Hf Hf O O O O O O O Hf Hf O O O O O O O O O Hf Hf O O O Hf Hf O O Hf O Hf O O O O Hf O Hf Hf O Hf Hf O O O O O Hf O Hf O O O O O O O Ge O O Nb O O Nb O Nb O O O Nb O Ge O O Nb O O Nb O O", "tags": "000011001110110101010000001100001000010110110011101011110100011001001010111221221112122122212111212211112111122112121222212221112221122212121221111111111111111111111111111", "positions_angstrom": [[2.664, 7.051, 7.639], [5.564, 3.476, 8.11], [6.219, 0.589, 7.14], [2.446, 10.055, 9.05], [3.322, 2.272, 12.953], [4.014, 0.857, 12.307], [6.163, 3.412, 6.609], [1.375, 8.033, 5.606], [5.881, 0.526, 10.492], [5.056, 5.898, 11.901], [9.91, 8.094, 11.707], [8.824, 4.387, 7.427], [5.197, 8.754, 11.725], [5.309, 4.276, 11.848], [7.292, 1.156, 8.252], [0.841, 5.556, 11.418], [5.41, 6.345, 6.116], [4.108, 7.219, 9.917], [6.736, 7.254, 5.807], [0.261, 10.114, 10.312], [0.376, 8.959, 7.857], [8.032, 5.595, 8.107], [9.531, 3.603, 8.668], [0.558, 3.048, 8.69], [3.46, 4.846, 8.688], [6.916, 9.828, 6.405], [2.786, 6.722, 16.208], [8.216, 9.931, 10.282], [0.179, 8.973, 6.259], [4.008, 6.889, 5.422], [3.392, 2.081, 8.71], [5.607, 4.732, 5.792], [0.816, 3.902, 11.551], [7.649, 8.38, 6.597], [3.836, 6.4, 8.566], [9.908, 4.815, 6.287], [5.872, 1.86, 6.143], [9.523, 9.593, 11.207], [5.21, 6.528, 7.714], [1.27, 7.73, 9.983], [8.211, 3.112, 11.892], [7.77, 8.082, 8.208], [5.319, 7.255, 11.005], [9.382, 6.538, 9.86], [9.162, 8.438, 5.96], [3.307, 0.58, 8.088], [7.943, 6.802, 9.172], [9.296, 10.357, 12.612], [9.756, 3.597, 11.924], [0.934, 4.253, 6.181], [2.015, 3.178, 12.412], [4.21, 3.451, 8.974], [7.373, 0.785, 9.879], [4.554, 3.356, 12.995], [1.114, 9.193, 9.273], [5.347, 10.416, 11.914], [0.987, 2.714, 5.56], [4.685, 3.574, 10.517], [1.383, 4.032, 7.711], [1.86, 5.415, 5.548], [4.829, 0.07, 7.836], [1.126, 3.138, 10.156], [8.065, 2.006, 10.708], [2.594, 0.757, 6.633], [7.766, 3.491, 6.628], [6.941, 4.108, 11.807], [0.278, 0.039, 5.752], [2.464, 6.873, 6.018], [6.767, 6.967, 10.286], [0.528, 1.597, 7.941], [0.123, 6.911, 10.814], [1.073, 1.298, 6.411], [0.249, 6.693, 17.086], [0.388, 3.656, 17.671], [8.216, 5.447, 20.332], [1.891, 8.846, 24.038], [0.421, 8.849, 22.644], [7.026, 9.094, 18.54], [8.392, 8.857, 22.437], [1.893, 1.844, 24.037], [8.283, 8.889, 20.365], [6.983, 10.562, 20.66], [7.006, 7.202, 20.609], [0.746, 10.597, 24.458], [1.989, 5.648, 18.6], [1.892, 5.342, 24.035], [9.809, 3.595, 22.922], [4.254, 3.573, 20.733], [7.146, 5.347, 24.022], [3.19, 7.094, 24.407], [4.555, 7.096, 22.932], [2.764, 1.864, 20.385], [3.189, 10.595, 24.413], [8.34, 7.797, 16.124], [9.55, 10.57, 20.794], [0.027, 9.704, 16.627], [8.392, 1.846, 22.44], [4.13, 1.753, 18.876], [0.424, 5.344, 22.639], [4.553, 10.596, 22.934], [3.115, 5.437, 20.296], [2.978, 4.105, 16.35], [4.28, 10.596, 20.84], [1.731, 8.64, 18.35], [3.138, 8.85, 22.452], [6.692, 1.731, 18.769], [9.556, 7.208, 20.807], [4.678, 5.438, 18.95], [8.178, 5.239, 15.777], [5.668, 8.847, 22.638], [4.556, 3.595, 22.931], [0.526, 10.564, 18.628], [9.497, 3.316, 20.694], [5.67, 1.844, 22.645], [1.826, 7.156, 20.614], [9.811, 7.096, 22.92], [2.989, 8.805, 20.28], [8.443, 7.099, 24.39], [5.999, 10.594, 24.456], [7.145, 8.847, 24.023], [8.396, 5.348, 22.437], [5.682, 7.236, 19.08], [0.745, 3.596, 24.458], [8.441, 10.599, 24.4], [3.142, 1.843, 22.451], [1.866, 10.442, 20.237], [8.548, 9.611, 17.103], [9.99, 5.26, 19.373], [7.147, 1.845, 24.028], [9.807, 10.599, 22.925], [3.19, 3.592, 24.407], [5.534, 0.136, 19.258], [8.259, 1.628, 20.156], [5.67, 5.347, 22.637], [6.0, 3.6, 24.453], [0.748, 7.093, 24.453], [4.357, 7.155, 20.769], [8.44, 3.598, 24.393], [0.428, 7.083, 19.15], [3.142, 5.342, 22.451], [5.472, 3.401, 18.932], [0.424, 1.847, 22.642], [6.001, 7.098, 24.451], [5.712, 6.909, 16.912], [0.864, 1.904, 19.503], [9.044, 6.096, 13.232], [9.074, 0.768, 18.399], [2.329, 9.584, 15.318], [7.42, 6.416, 16.751], [5.663, 4.037, 17.048], [8.033, 2.454, 13.401], [1.384, 4.946, 16.772], [6.544, 0.137, 13.04], [1.563, 1.133, 17.164], [1.362, 0.76, 15.39], [1.793, 3.839, 20.483], [4.528, 5.333, 16.226], [10.198, 1.084, 14.689], [2.671, 1.735, 14.369], [7.06, 3.834, 20.103], [9.608, 6.254, 14.83], [0.415, 7.745, 14.749], [0.329, 3.626, 19.476], [0.496, 4.936, 15.085], [9.656, 8.745, 18.826], [1.512, 8.132, 16.203], [7.547, 6.181, 18.483], [7.764, 10.649, 15.616], [8.21, 0.688, 13.883], [4.468, 8.891, 18.849], [5.095, 5.406, 14.631]]}, "run_times": ["melt and quench of 2 cells with the learned potential PET-MAD, 64 runs (171 atoms): 3,231 to 6,951 s each on 4 vCPUs (AMD EPYC).", "r²SCAN relaxation, 127 runs (171 atoms): 97 to 907 s each on 16 vCPUs (AMD EPYC, Intel Xeon).", "HSE06 single point, 4 runs (171 atoms): 388 to 1,281 s each on 16 vCPUs (AMD EPYC, Intel Xeon)."]}